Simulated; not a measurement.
{"formula": "Sr4NpN4", "space_group": "C2/m", "property": "band gap", "method": {"name": "HSE06, without phonons or spin–orbit coupling", "program": "dft", "known_error": "We have no test on such magnets, and in our tests on four magnetic dioxides of actinides HSE06 missed the measured gap by 0.3 eV on average."}, "notes": ["Whether the gap is direct is judged in the zone of the magnetic cell, which is twice as large as the crystal's primitive cell and folds its bands.", "Spin–orbit coupling, which is left out, splits the 5f bands of neptunium, and may change this gap markedly.", "HSE06 with spin–orbit coupling isn't set up here for magnets.", "The remaining notes are on the crystal's structure and ground state.", "A partly filled 5f shell has several states in r²SCAN, and a calculation can end in one that is up to 0.1 eV per atom above the lowest, with another gap and another ranking of the magnetic orders.", "The ground state's moments on neptunium are the spins alone, without the orbital moments that spin–orbit coupling brings. The real moments on neptunium, and their order, may be quite different, or they may vanish.", "r²SCAN puts the filled 5f levels of neptunium too high and the empty ones too low, so the real gap may be much wider than r²SCAN's.", "The ground state's two gaps alone don't show whether spin–orbit coupling has inverted the bands.", "r²SCAN+rVV10 can choose the wrong magnetic order, or give one to a crystal that really has none."], "caution": "The crystal's structure or ground state is in some doubt; see the notes after the results.", "values": {"band_gap_eV": 0.13, "gap_type": "indirect", "least_direct_gap_eV": 0.67, "band_gap_with_spin_orbit_eV": null}, "structure": {"cell": {"a": 12.091, "b": 3.624, "c": 9.76, "beta": 110.56}, "sites": [["Sr", "4i", 0.2239, 0, 0.8343], ["Sr", "4i", 0.4256, 0, 0.6633], ["Np", "2a", 0, 0, 0], ["N", "4i", 0.1303, 0, 0.1943], ["N", "4i", 0.4112, 0, 0.0778]], "relaxed_in": "r²SCAN+rVV10", "starting_structure": "a calculated one from the Alexandria database"}, "ground_state": {"method": "r²SCAN+rVV10", "program": "dft", "energy_above_hull_meV_per_atom": 13, "band_gap_eV": 0.24, "band_gap_with_spin_orbit_eV": 0.19, "magnetic_order": "antiferromagnetic"}, "notes_on_the_results": {"notes": ["The remaining notes are on the crystal's structure and ground state.", "In its magnetic order, a distortion strains the crystal by up to 0.3% and shifts atoms by up to 0.02 Å, which is averaged out in the structure that is given."]}, "run_times": {"this_property": ["HSE06 single point with band energies, 3 runs (18 atoms, 24 k-points, spin-polarised): from 14 min (bands at 5 k-points) to 29 min (bands at 7 k-points) on 16 vCPUs (Intel Xeon), summing to 69 min.", "PBEsol+U single point, 2 runs (18 atoms, 8 k-points, spin-polarised): 16 to 18 s each on 4 vCPUs (Intel Xeon).", "PBEsol+U search for the lowest filling of the orbitals (18 atoms, 8 k-points, spin-polarised, light settings): 9 s on 4 vCPUs (Intel Xeon).", "Together these used 18 vCPU-hours."]}}